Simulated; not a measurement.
{"formula": "RhS2O6F2", "space_group": "P-1", "property": "infrared spectrum", "method": {"name": "r²SCAN+rVV10, from the harmonic vibrations at Γ and the Born charges, with those charges from Berry phases, and with the electronic permittivity in HSE06", "program": "dft", "known_error": "In our tests of r²SCAN on 200 measured infrared and Raman lines of 41 crystals, half of the frequencies were within 1.6% and nine in ten within 7%, soft ones worst, but no intensity was compared with a measurement; none of those tests was on a magnet."}, "notes": ["In our tests HSE06's electronic permittivity was 5% below the measured one in MnO, and 7 to 25% below PBEsol+U's in four oxides.", "By symmetry, the optical modes are 15Ag, seen in Raman spectra alone; and 15Au, seen in infrared spectra alone.", "Only a few kinds of bond are examined in naming a mode's motion, so it may also stretch others.", "The lines are at their harmonic, transverse frequencies. Stability away from Γ wasn't calculated. Intensities are areas, averaged over directions and for a mole of the formula as it's written. A relative one has the largest as 100, and is null where symmetry forbids the line. Only the main shares of the kinetic energy are given.", "The remaining notes are on the crystal's structure and ground state.", "Without a U, the gap in r²SCAN+rVV10 of a compound with moments on an open d shell can be several times too narrow.", "r²SCAN+rVV10 can choose the wrong magnetic order, or give one to a crystal that really has none."], "caution": "The crystal's structure or ground state is in some doubt; see the notes after the results.", "values": {"infrared_active_lines": 15, "strongest_line_cm-1": 1136, "its_intensity_km_per_mol": 2347, "total_intensity_km_per_mol": 6096, "highest_polar_longitudinal_frequency_cm-1": 1351, "lines": [{"frequency_cm-1": 80, "symmetry": "Ag", "relative_intensity": null, "raman_active": true, "kinetic_energy": "O 62%, F 25%", "motion": "turns SO₃F groups"}, {"frequency_cm-1": 81, "symmetry": "Au", "relative_intensity": 0, "raman_active": false, "kinetic_energy": "O 50%, F 43%", "motion": "turns SO₃F groups"}, {"frequency_cm-1": 106, "symmetry": "Ag", "relative_intensity": null, "raman_active": true, "kinetic_energy": "O 54%, F 27%, S 20%", "motion": "shifts SO₃F groups"}, {"frequency_cm-1": 119, "symmetry": "Au", "relative_intensity": 0, "raman_active": false, "kinetic_energy": "O 49%, F 40%", "motion": "turns SO₃F groups"}, {"frequency_cm-1": 134, "symmetry": "Ag", "relative_intensity": null, "raman_active": true, "kinetic_energy": "O 55%, F 25%, S 21%", "motion": "shifts SO₃F groups"}, {"frequency_cm-1": 152, "symmetry": "Ag", "relative_intensity": null, "raman_active": true, "kinetic_energy": "O 59%, S 24%, F 17%", "motion": "shifts SO₃F groups"}, {"frequency_cm-1": 180, "symmetry": "Ag", "relative_intensity": null, "raman_active": true, "kinetic_energy": "F 48%, O 42%", "motion": "turns SO₃F groups"}, {"frequency_cm-1": 184, "symmetry": "Au", "relative_intensity": 0, "raman_active": false, "kinetic_energy": "O 66%, Rh 25%", "motion": "turns SO₃F groups"}, {"frequency_cm-1": 198, "symmetry": "Au", "relative_intensity": 3, "raman_active": false, "kinetic_energy": "Rh 54%, O 32%"}, {"frequency_cm-1": 264, "symmetry": "Au", "relative_intensity": 4, "raman_active": false, "kinetic_energy": "Rh 54%, O 20%, F 18%"}, {"frequency_cm-1": 293, "symmetry": "Ag", "relative_intensity": null, "raman_active": true, "kinetic_energy": "O 75%", "motion": "turns SO₃F groups"}, {"frequency_cm-1": 322, "symmetry": "Au", "relative_intensity": 1, "raman_active": false, "kinetic_energy": "O 45%, Rh 27%, F 21%"}, {"frequency_cm-1": 404, "symmetry": "Ag", "relative_intensity": null, "raman_active": true, "kinetic_energy": "O 69%, F 27%", "motion": "bends SO₃F groups"}, {"frequency_cm-1": 414, "symmetry": "Au", "relative_intensity": 2, "raman_active": false, "kinetic_energy": "O 65%, F 20%", "motion": "bends SO₃F groups"}, {"frequency_cm-1": 419, "symmetry": "Ag", "relative_intensity": null, "raman_active": true, "kinetic_energy": "O 71%, F 25%", "motion": "bends SO₃F groups"}, {"frequency_cm-1": 430, "symmetry": "Au", "relative_intensity": 1, "raman_active": false, "kinetic_energy": "O 64%, F 20%", "motion": "bends SO₃F groups"}, {"frequency_cm-1": 537, "symmetry": "Au", "relative_intensity": 5, "raman_active": false, "kinetic_energy": "O 60%, F 20%, S 19%", "motion": "bends SO₃F groups"}, {"frequency_cm-1": 538, "symmetry": "Ag", "relative_intensity": null, "raman_active": true, "kinetic_energy": "O 60%, F 27%", "motion": "bends SO₃F groups"}, {"frequency_cm-1": 587, "symmetry": "Ag", "relative_intensity": null, "raman_active": true, "kinetic_energy": "O 71%, S 21%", "motion": "bends SO₃F groups"}, {"frequency_cm-1": 595, "symmetry": "Au", "relative_intensity": 7, "raman_active": false, "kinetic_energy": "O 72%, S 20%", "motion": "bends SO₃F groups"}, {"frequency_cm-1": 618, "symmetry": "Ag", "relative_intensity": null, "raman_active": true, "kinetic_energy": "O 72%, S 20%", "motion": "bends SO₃F groups"}, {"frequency_cm-1": 632, "symmetry": "Au", "relative_intensity": 6, "raman_active": false, "kinetic_energy": "O 72%, S 19%", "motion": "bends SO₃F groups"}, {"frequency_cm-1": 789, "symmetry": "Au", "relative_intensity": 32, "raman_active": false, "kinetic_energy": "F 55%, S 38%", "motion": "stretches S–F"}, {"frequency_cm-1": 833, "symmetry": "Ag", "relative_intensity": null, "raman_active": true, "kinetic_energy": "F 49%, S 35%, O 17%", "motion": "stretches S–F"}, {"frequency_cm-1": 1037, "symmetry": "Au", "relative_intensity": 28, "raman_active": false, "kinetic_energy": "O 87%", "motion": "stretches S–O symmetrically"}, {"frequency_cm-1": 1077, "symmetry": "Ag", "relative_intensity": null, "raman_active": true, "kinetic_energy": "O 80%, S 19%", "motion": "stretches S–O symmetrically"}, {"frequency_cm-1": 1136, "symmetry": "Au", "relative_intensity": 100, "raman_active": false, "kinetic_energy": "O 58%, S 42%", "motion": "stretches S–O antisymmetrically"}, {"frequency_cm-1": 1138, "symmetry": "Ag", "relative_intensity": null, "raman_active": true, "kinetic_energy": "O 57%, S 43%", "motion": "stretches S–O antisymmetrically"}, {"frequency_cm-1": 1263, "symmetry": "Au", "relative_intensity": 71, "raman_active": false, "kinetic_energy": "O 57%, S 43%", "motion": "stretches S–O antisymmetrically"}, {"frequency_cm-1": 1279, "symmetry": "Ag", "relative_intensity": null, "raman_active": true, "kinetic_energy": "O 56%, S 44%", "motion": "stretches S–O antisymmetrically"}]}, "structure": {"cell": {"a": 4.813, "b": 4.977, "c": 6.914, "alpha": 92.56, "beta": 90.91, "gamma": 118.11}, "sites": [["Rh", "1a", 0, 0, 0], ["S", "2i", 0.3414, 0.6764, 0.7635], ["O", "2i", 0.0557, 0.6893, 0.8179], ["O", "2i", 0.34, 0.3943, 0.7989], ["O", "2i", 0.3688, 0.0438, 0.1801], ["F", "2i", 0.3284, 0.6851, 0.5387]], "relaxed_in": "r²SCAN+rVV10", "starting_structure": "a calculated one from the Alexandria database"}, "ground_state": {"method": "r²SCAN+rVV10", "program": "dft", "energy_above_hull_meV_per_atom": 46, "magnetic_order": "antiferromagnetic", "kind_of_order_is_decided_in_this_method": false}, "notes_on_the_results": {"notes": ["The Born charges, as means over directions and each element's atoms, are 2.12 for Rh, 3.87 for S, −1.33 for O and −0.95 for F. A line's dipole needn't follow from the mean Born charges, since their principal values run from 1.52 to 2.69 for Rh, from −2.66 to −0.57 for O and from −1.80 to −0.50 for F.", "The remaining notes are on the crystal's structure and ground state.", "The crystal's relaxation began in space group P-3 with 11 atoms in the primitive cell, and didn't keep that symmetry.", "The magnetic order is undecided, since the lowest states are too close to rank with confidence.", "The ground state leaves out spin–orbit coupling, which is strong on Rh, and can change or remove the moments, and with them the order and any gap."]}, "run_times": {"this_property": ["r²SCAN+rVV10 finite-difference Γ-point phonons with their ground state (22 atoms, 60 k-points, spin-polarised): 9.3 min on 16 vCPUs (Intel Xeon).", "r²SCAN+rVV10 single point with Berry-phase polarisation, 34 runs (22 atoms, 120 k-points, spin-polarised): 18 s to 2.1 min each on 16 vCPUs, summing to 20 min.", "HSE06 single point (22 atoms, 18 k-points, spin-polarised): 13 s on 16 vCPUs (AMD EPYC).", "HSE06 DFPT permittivity and Born charges with their ground state (22 atoms, 18 k-points, further k-points of its own for the field's response, spin-polarised): 2.8 min on 32 vCPUs (Intel Xeon).", "Together these used 9.3 vCPU-hours."]}}